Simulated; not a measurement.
{"property": "adsorption energy", "adsorbate": "O2", "adsorbate_name": "oxygen", "adsorbate_formula": "O2", "surface": "bare Co(0001)", "series": ["Adsorption of light diatomic gases on bare Co(0001), changing the molecule", "Adsorption of oxidants on bare Co(0001), changing the oxidant", "Adsorption of O2 on the close-packed faces of bare metals, changing the metal", "Adsorption of O2 on the metals, nitrides and oxides that meet in selective deposition, changing the surface"], "definition": "The energy of the slab with one adsorbate, less those of the relaxed clean slab and the free adsorbate, so that a negative one means binding. It has no zero-point, thermal or spin–orbit term.", "method": "Plane-wave PAW DFT, with a dipole correction and Gaussian smearing of 0.2 eV, extrapolated to none. r²SCAN+rVV10 relaxed the slabs at a cutoff of 570 eV with a shifted 2×2 mesh, and their energies are single points with a shifted 3×3 mesh. rev-vdW-DF2, vdW-DF2 and RPBE each relaxed the lowest structure and its references again, with no search of its own (so a looser form may be lower in it) and with the slab scaled to its own lattice, at 510 eV (570 for vdW-DF2). The free adsorbate is in a box, at Γ with 0.01 eV of smearing. The DFT code's cutoffs are the middle of a smooth edge, and its single points have its search for lower electronic states. Its runs with the adsorbate are spin-polarised, with a free moment.", "slab": "The slab was cut from the bulk crystal, with 4 atomic layers. The lowest 2 are held at the bulk's places. Its cell has 64 Co, and one adsorbate on one side, which is 1.19 per nm².", "search": "The learned potential PET-MAD with D3 and another learned potential proposed poses from 208 starts and 24 further moves. DFT took a few steps in 12 trials, and went on to relax 6. The search was for the whole molecule, and didn't look for its reactions, whose products may lie much lower. Starts were put in contact, so a barrier may lie between the gas and a structure here.", "known_errors": "Against 21 measured energies of atoms, CH₃, CO and NO on late transition metals, most at a higher coverage than ours, r²SCAN+rVV10 failed our check. It missed them by 0.55 eV on average (23% of their mean), always binding too strongly, and changes between like cases by 0.14 eV (38%). The other methods' errors in the energies were 20% in rev-vdW-DF2, 8% in vdW-DF2 and 8% in RPBE. For CO and NO alone r²SCAN+rVV10's error was 51%, and it put CO on another site on 4 of 5 metals where it is measured on top. Against the RPA on its own structures, on Cu, Ru, Mo and TiN, r²SCAN+rVV10 bound molecules more strongly by 0.42 eV on average (44%, in 38 cases), and atoms and radicals by 0.45 eV (12%, in 17). rev-vdW-DF2 did so by 21% and 13%. In 70 random cases, two searches that were at least as thorough as this one differed by over 0.05 eV in five (by up to 1.2 eV, or about 50%), and in a sixth only one of them found a minimum with the molecule whole. So a lower structure is missed in a few per cent or more. In 25 cases, 1.3 to 2 times the area moved the energy by 0.02 eV on average (1%), and 0.19 at most. On ten metallic faces two more held layers moved CO's and O's energies by 0.06 eV on average (2%), and by 0.13 at most.", "adsorption_energy_eV": {"r²SCAN+rVV10": -1.97, "rev-vdW-DF2": null, "vdW-DF2": null, "RPBE": null}, "why_null": {"rev-vdW-DF2": "It didn't keep this form in that functional. It is split into 2 × O (bonded to the surface's Co). Within the adsorbate 1 O–O bond opened.", "vdW-DF2": "It didn't keep this form in that functional. It is split into 2 × O (bonded to the surface's Co). Within the adsorbate 1 O–O bond opened.", "RPBE": "It didn't keep this form in that functional. It is split into 2 × O (bonded to the surface's Co). Within the adsorbate 1 O–O bond opened."}, "lower_product_from_another_start": {"about": "So in r²SCAN+rVV10 the whole adsorbate is at best metastable. The barrier to this wasn't calculated and may be high, and other products may lie lower.", "binding": "It is split into 2 × O (bonded to the surface's Co). Within the adsorbate 1 O–O bond opened.", "energy_from_the_same_zero_eV": {"r²SCAN+rVV10": -5.58, "rev-vdW-DF2": -5.45, "vdW-DF2": -5.2, "RPBE": -4.57}}, "log10_of_the_desorption_rate_per_s": {"about": "Only an estimate, which takes the binding energy for the barrier. Its prefactor of 1e15 per second is assumed, and could be off by two or three powers of ten. Each 0.1 eV of error in the energy is about another, and r²SCAN+rVV10 mostly binds too strongly, so the true rate is probably higher. A reaction may come first.", "150 °C": {"r²SCAN+rVV10": -8}, "300 °C": {"r²SCAN+rVV10": -2}}, "in_r²SCAN+rVV10": {"geometry": {"about": "A bond here is a distance within 0.4 Å of the sum of two covalent radii, or 0.3 Å with H.", "binding": "1 of its O is bonded to 1 Co of the surface; 1 of its O is bonded to 2 Co of the surface.", "bonds_to_the_surface": {"adsorbate O to surface Co": {"ang": [1.78, 1.92, 1.92], "bond_index_ICOBI": [0.58, 0.33, 0.33]}}, "height_of_its_lowest_O_over_the_outermost_Co_ang": 1.52, "its_most_changed_bonds_free_and_adsorbed_ang": {"O–O": [[1.205, 1.494]]}, "largest_move_in_the_slab_but_for_H_ang": {"Co": 0.28}, "shortest_distance_to_its_periodic_images_ang": 8.63}, "parts_of_the_energy_eV": {"straining_the_slab": 0.33, "straining_the_adsorbate": 1.78, "joining_the_two_in_those_shapes": -4.08}, "rVV10's_term_within_the_whole_eV": -0.18, "bader_charges_e": {"net_on_the_adsorbate's_atoms": -1.07, "at_its_closest_bonds_before_and_after": {"adsorbate O": [0.0, -0.47], "surface Co": [-0.02, 0.28]}}, "dipole_of_the_free_adsorbate_debye": 0.0, "work_function_clean_and_covered_eV": [5.11, 5.45], "d_band_centre_of_the_clean_site_from_the_fermi_level_eV": {"Co": -1.68}, "moments_muB": {"free_adsorbate": 2.0, "clean_slab": 114.54, "slab_with_the_adsorbate": 115.77, "of_which_on_the_adsorbate_by_hirshfeld": 0.41, "sum_of_the_slab's_atoms'_sizes_clean_and_covered": [114.6, 115.3]}, "vibrations": {"about": "Harmonic and unscaled. The slab is fixed but for atoms bonded to the adsorbate (unless 6.5 or more times as heavy as their partner), so some modes are partly the slab's. The zero-point change is with all of it fixed. The adsorbed list has only modes with over 12% of their kinetic energy on the adsorbate. Modes against the surface are rough, and those under 100 cm⁻¹ aren't listed.", "free_per_cm": [1627], "adsorbed_per_cm": [644, 523, 447, 368, 160, 154, 114, 106], "change_of_zero_point_energy_on_adsorption_eV": 0.03}, "structure": {"about": "In Å, from the slab's nearest atom, with z along the outward normal.", "cell_ang": [[9.853, 0.0, 0.0], [-4.927, 8.533, 0.0], [0.0, 0.0, 23.0]], "adsorbate": ["O 0.00 -2.10 1.28", "O -0.01 -0.65 1.66"], "nearest_atoms_of_the_slab": ["Co 0.00 0.00 0.00", "Co -1.26 -2.31 -0.16", "Co 1.26 -2.31 -0.16", "Co 0.01 -4.44 -0.28", "Co -2.47 -0.11 -0.28", "Co 2.47 -0.11 -0.28", "Co 0.00 -1.51 -2.10", "Co -1.22 2.04 -0.28", "Co 1.23 2.04 -0.28", "Co -2.47 -4.39 -0.28", "Co 2.48 -4.39 -0.29"]}}, "orbital_levels_from_the_vacuum_eV": {"about": "An empty level within 1.2 eV of the vacuum is left out.", "r²SCAN+rVV10": {"free_adsorbate": {"highest_filled": -7.38, "lowest_empty": -3.94}}}, "runs_below": "They are those on the slab with its adsorbate, and any that ran out of memory. The references' had like inputs, and are left out with their warnings. The first steps were stopped after six on purpose, which the DFT code can call a failure.", "run_times": ["relaxations with a learned potential, and not DFT (66 atoms): 15 s on one shared H100.", "search for poses with the learned potential PET-MAD-S 1.6.0 and D3 (66 atoms): 571 s on 16 vCPUs (AMD EPYC).", "r²SCAN+rVV10 first steps from several poses in the DFT code, 4 runs (66 atoms): 549 to 1,260 s each on 8 vCPUs (AMD EPYC).", "r²SCAN+rVV10 relaxation, 3 runs (66 atoms): 175 to 739 s each on 8 vCPUs (AMD EPYC).", "r²SCAN+rVV10 forces at displaced structures, for vibrations, in the DFT code (66 atoms): 3,635 s on 8 vCPUs (AMD EPYC).", "r²SCAN+rVV10 single point, 2 runs (66 atoms): 424 to 839 s each on 16 vCPUs (AMD EPYC).", "rev-vdW-DF2 relaxation, 2 runs (66 atoms): 157 to 534 s each on 8 vCPUs (AMD EPYC, Intel Xeon).", "rev-vdW-DF2 single point, 2 runs (66 atoms): 189 to 247 s each on 16 vCPUs (AMD EPYC).", "vdW-DF2 relaxation, 2 runs (66 atoms): 248 to 822 s each on 8 vCPUs (AMD EPYC).", "vdW-DF2 single point, 2 runs (66 atoms): 286 to 289 s each on 16 vCPUs (AMD EPYC).", "RPBE relaxation, 2 runs (66 atoms): 152 to 587 s each on 8 vCPUs (AMD EPYC).", "RPBE single point, 2 runs (66 atoms): 187 to 197 s each on 16 vCPUs (AMD EPYC)."]}